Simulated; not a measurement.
{"formula": "Fe2Si", "space_group": "P4/mmm", "property": "orbital make-up of the electronic states", "method": {"name": "r²SCAN, with Löwdin's projections of the states", "program": "our DFT code", "known_error": "In our tests on 61 crystals, our DFT code and VASP agreed within 0.05 eV on a centre and 1 point on a share nine times in ten, but another choice of orbitals often changes a share by 10 to 60% of itself, and typically moves a centre by 0.1 eV, or by 0.3 for an early metal's d and 0.7 for a metal's p."}, "notes": ["Our DFT code projects the states on free atoms' orbitals, made orthogonal by Löwdin's method, and our own script averages over energy, so counts and shares are approximate.", "A shell's centre is the mean energy of the middle 80% of its filled states, over all its element's atoms, and its marks are the means around their 10% and 90% points. Its count includes its share of the bonds, so a formally empty shell has one too.", "Energies are from the Fermi level, and states are counted down to −12 eV, or −17 for Si 3p. A shell may have gaps between its marks, so its centre is a mean and needn't be a level. Weight in a distant band can pull a mark far out, and the centre too.", "Densities of states are of both spins, and are converged to about 5%, except beside narrow peaks and in dips. Those at the Fermi level are averaged over about 0.1 eV, so beside a steep edge they take in its tail.", "The rest of the states lies in shells that aren't named, such as most elements' outer s, or in no orbital, as between the atoms. Most metals' empty p shells aren't projected on, so their neighbours' counts and shares take in part of that weight.", "The remaining notes are on the crystal's structure and ground state.", "r²SCAN puts the magnetic metals Cr, Fe and Co too low in energy beside many of their compounds, so one that has been made can seem unstable, most of all where that element is among its competing phases.", "r²SCAN can give a metal moments that are too large, or that the real one lacks, and can choose the wrong order."], "caution": "The crystal's structure or ground state is in some doubt; see the notes after the results.", "values": {"filled_shells": {"Fe 3d": {"electrons_per_atom": 7.0, "centre_eV": -2.27, "lower_mark_eV": -4.9, "upper_mark_eV": -0.6}, "Si 3p": {"electrons_per_atom": 2.9, "centre_eV": -5.26, "lower_mark_eV": -9.4, "upper_mark_eV": -1.8}}, "states_at_the_fermi_level_per_eV_per_atom": 0.5, "mean_states_per_eV_per_atom_in_ranges_from_the_fermi_level": {"−1.5 to 0 eV": 1.13, "−0.3 to 0 eV": 0.55, "0 to 0.3 eV": 0.44, "0 to 1.5 eV": 0.47}, "shares_at_the_fermi_level_percent": {"Fe 3d": 84, "Si 3p": 5, "the rest": 11}, "states_at_the_fermi_level_per_eV_per_atom_of_its_element": {"Fe 3d": 0.63, "Si 3p": 0.077}}, "structure": {"cell": {"a": 2.794, "c": 8.235}, "sites": [["Fe", "1a", 0, 0, 0], ["Fe", "1d", 0.5, 0.5, 0.5], ["Fe", "2g", 0, 0, 0.3264], ["Si", "2h", 0.5, 0.5, 0.1653]], "relaxed_in": "r²SCAN", "starting_structure": "a calculated one from the Alexandria database"}, "ground_state": {"method": "r²SCAN", "program": "our DFT code", "energy_above_hull_meV_per_atom": 74, "magnetic_order": "ferrimagnetic"}, "notes_on_the_results": {"notes": ["Within 1.5 eV of the Fermi level the density of states, per eV and atom and averaged over about 0.1 eV, is highest (1.58) at the lower end of that range. Within 1.5 eV of the Fermi level it is lowest (0.28) at +0.40 eV.", "The remaining notes are on the crystal's structure and ground state.", "Another structure of this formula, one from the Materials Project in space group P-3m1, lies 55 meV per atom below the crystal."]}, "run_times": {"this_property": ["Our DFT code, r²SCAN single point with density of states (6 atoms, 845 k-points, 4,232-point k-mesh for the density of states, spin-polarised): 23 s on 16 vCPUs (Intel Xeon)."]}}